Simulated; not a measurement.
{"formula": "SrAg3Ga2", "space_group": "C2/m", "property": "plasma frequency and Fermi velocity", "method": {"name": "r²SCAN", "program": "The DFT code and BoltzTraP2 26.3.1", "known_error": "In our tests on 28 metals, its plasma frequencies missed the measured ones by 13% in the median and were mostly too high, most of all in the magnets Fe and FeSn, at 1.7 and 2.6 times the measured."}, "notes": ["BoltzTraP2 interpolated the bands from 5330 irreducible k-points. The sums over the Fermi surface are at 300 K, without spin–orbit coupling. The plasma frequency is Drude's, unscreened. All electrons are taken to have one mean free path λ, which isn't calculated. Correlations that make electrons heavier are left out."], "values": {"plasma_frequency_eV": 4.46, "rms_fermi_velocity_1e5_m_per_s": 6.11, "resistivity_times_mean_free_path_1e-16_ohm_m2": 16.3, "lowest_plasma_frequency_eV": 3.82, "highest_plasma_frequency_eV": 5.1, "resistivity_times_mean_free_path_along_best_axis_1e-16_ohm_m2": 13.2, "resistivity_times_mean_free_path_along_worst_axis_1e-16_ohm_m2": 20.9}, "structure": {"cell": {"a": 16.536, "b": 4.379, "c": 7.873, "beta": 115.69}, "sites": [["Sr", "4i", 0.1524, 0, 0.0707], ["Ag", "4i", 0.0343, 0, 0.3628], ["Ag", "4i", 0.3175, 0, 0.5599], ["Ag", "4i", 0.4062, 0, 0.3255], ["Ga", "4i", 0.1893, 0, 0.6735], ["Ga", "4i", 0.4826, 0, 0.8308]], "relaxed_in": "r²SCAN", "starting_structure": "a calculated one from the Alexandria database"}, "ground_state": {"method": "r²SCAN", "program": "dft", "energy_above_hull_meV_per_atom": 61, "magnetic_order": "none"}, "notes_on_the_results": {"notes": ["The plasma frequency is 5.10 eV along b, 4.37 at 20° from a and 3.82 at 20° from the normal to the ab plane, with a root mean square of 4.46. On their own k-mesh, these sums have 0.44 states per eV and atom at the Fermi level.", "The resistivity times λ is 13.2 × 10⁻¹⁶ Ω m² along b, 16.7 at 16° from a and 20.9 at 16° from the normal to the ab plane, with a harmonic mean of 16.3."]}, "run_times": {"this_property": ["r²SCAN single point with band energies, 15 runs (12 atoms, 200 k-points): from 19 s (bands at 262 k-points) to 77 s (bands at 888 k-points) on 16 vCPUs (Intel Xeon), summing to 12 min.", "BoltzTraP2, band interpolation and Boltzmann transport, 4 runs (12 atoms, 8 bands): from 4 s (85 irreducible k-points) to 21 s (1,690 irreducible k-points) on 4 vCPUs (AMD EPYC), summing to 35 s.", "BoltzTraP2, band interpolation and Boltzmann transport (12 atoms, 8 bands, 5,330 irreducible k-points): 62 s on 32 vCPUs (AMD EPYC).", "Together these used 3.8 vCPU-hours."]}}